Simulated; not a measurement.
{"formula": "AgP3Se6", "space_group": "C2", "property": "electronic permittivity and Born charges", "method": {"name": "HSE06 perturbation theory, with the ions held, on the structure from r²SCAN+rVV10", "program": "dft", "known_error": "In our tests of HSE06 on 19 crystals without moments, the electronic permittivity was typically 2% from the measured one, and at worst 35% too low."}, "notes": ["The indices and the reflectance, at normal incidence, hold well below the gap and above the vibrations, and the polarisability is by Clausius and Mossotti's relation. A single permittivity is a mean over directions, and the single index and the reflectance follow from the mean electronic permittivity. The principal indices are listed lowest first, and the birefringence is their spread.", "Tensors have x along a and y in the plane of a and b, and a Born tensor is that of the atom at its site's listed position, with a row for each direction of the field. An element's sites are numbered in the structure's order.", "The structure's stability wasn't tested in HSE06.", "The remaining notes are on the crystal's structure and ground state.", "r²SCAN+rVV10 puts Cu's and Ag's filled d levels too high, so such a compound's gap is typically 0.6 to 1.1 eV too narrow, and can close."], "caution": "Some of these results are doubtful; see the notes after them.", "structure": {"cell": {"a": 6.254, "b": 11.385, "c": 6.98, "beta": 105.9}, "sites": [["Ag", "2a", 0, 0, 0], ["P", "2a", 0, 0.3367, 0], ["P", "4c", 0.0501, 0.6828, 0.1655], ["Se", "4c", 0.2197, 0.5225, 0.2793], ["Se", "4c", 0.2402, 0.341, 0.747], ["Se", "4c", 0.224, 0.1976, 0.2397]], "relaxed_in": "r²SCAN+rVV10", "starting_structure": "a calculated one, made by putting other elements into a structure from the Materials Project or the Crystallography Open Database and relaxing it with the learned potential PET-OMat"}, "values": {"electronic_permittivity": 9.2, "refractive_index": 3.03, "principal_refractive_indices": [2.456, 3.218, 3.349], "birefringence": 0.893, "reflectance_below_the_gap": 0.254, "electronic_polarisability_Å3_per_formula_unit": 41.8, "electronic_permittivity_tensor": [[11.2, 0, -0.13], [0, 10.4, 0], [-0.13, 0, 6.04]], "born_charges_e": [{"site": "Ag", "mean": 1.42, "tensor": [[1.81, 0, -0.03], [0, 1.84, 0], [-0.11, 0, 0.6]]}, {"site": "P1", "mean": 4.36, "tensor": [[5.41, 0, -0.7], [0, 5.05, 0], [-0.49, 0, 2.62]]}, {"site": "P2", "mean": 1.96, "tensor": [[2.82, 1.53, 0.45], [-1.37, 3.0, -0.73], [0.19, -0.51, 0.05]]}, {"site": "Se1", "mean": -1.8, "tensor": [[-1.36, -0.17, -0.4], [0.55, -3.39, -0.17], [-0.1, -0.13, -0.64]]}, {"site": "Se2", "mean": -1.72, "tensor": [[-3.14, 0.76, 1.13], [-0.21, -1.45, -0.08], [0.61, -0.1, -0.58]]}, {"site": "Se3", "mean": -1.33, "tensor": [[-1.93, 0.47, -0.81], [1.03, -1.6, 1.05], [-0.39, 0.4, -0.44]]}]}, "ground_state": {"method": "r²SCAN+rVV10", "program": "dft", "energy_above_hull_meV_per_atom": 13, "magnetic_order": "none"}, "notes_on_the_results": {"notes": ["Those differ slightly, which adds to the error of any difference between the runs, and can by itself fail a check.", "The field's first k-mesh was too coarse, so HSE06's response is from a finer one.", "Light that passes straight through the layers has indices of 3.218 and 3.348, which differ by 0.130.", "Where the gap without exact exchange is narrow or closed, as it is here, HSE06's electronic permittivity can be far off.", "The remaining notes are on the crystal's structure and ground state.", "The crystal's relaxation moved far from the starting structure."]}, "run_times": {"this_property": ["HSE06 single point (10 atoms, 40 k-points): 25 s on 16 vCPUs (AMD EPYC).", "HSE06 DFPT permittivity and Born charges with their ground state (10 atoms, 40 k-points): 54 min on 32 vCPUs (AMD EPYC).", "r²SCAN DFPT permittivity and Born charges with their ground state (10 atoms, 40 k-points): 92 s on 16 vCPUs (AMD EPYC).", "r²SCAN DFPT permittivity and Born charges with their ground state (10 atoms, 100 k-points, further k-points of its own for the field's response): 56 s on 16 vCPUs (Intel Xeon).", "HSE06 DFPT permittivity and Born charges with their ground state (10 atoms, 180 k-points, further k-points of its own for the field's response): 5.0 min on 32 vCPUs (AMD EPYC).", "Together these used 32 vCPU-hours."]}}